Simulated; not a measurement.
{"formula": "Ti3IrAl2C", "space_group": "Fd-3m", "property": "Mössbauer parameters", "of": {"nucleus": "193Ir"}, "method": {"name": "r²SCAN", "program": "dft", "known_error": "These runs use's own PAW data, which differ from the ground state's."}, "notes": ["Spin–orbit coupling is left out, which can move the gradients at and beside Ir. In our tests it moved some heavy elements' by next to nothing, and Bi's in Bi₂Se₃ by over half."], "structure": {"origin_choice": 2, "cell": {"a": 11.563}, "sites": [["Ti", "48f", 0.4377, 0.125, 0.125], ["Ir", "16c", 0, 0, 0], ["Al", "32e", 0.21, 0.21, 0.21], ["C", "16d", 0.5, 0.5, 0.5]], "relaxed_in": "r²SCAN", "starting_structure": "a guess, made by putting other elements into another crystal's structure, and relaxing or resizing it with learned potentials"}, "values": {"sites": {"Ir": {"isomer_shift_mm_per_s": 1.19, "quadrupole_splitting_mm_per_s": 2.32, "Vzz_1e21_V_per_m2": 15.1, "asymmetry": 0, "Vzz_axis": "along ⟨111⟩"}}}, "ground_state": {"method": "r²SCAN", "program": "dft", "energy_above_hull_meV_per_atom": 0, "magnetic_order": "none"}, "notes_on_the_results": {"notes": ["The parameters are for atoms at rest. Velocities are for the γ ray of 73 keV. The splitting has the sign of eQVzz, for the ground level's tabulated quadrupole moment Q of +751 mb (Stone, IAEA, INDC(NDS)-0833, 2021).", "By Löwdin's projections in the DFT code, Ir's d orbitals hold 8.14 electrons, and dxy + dx²−y² − (dxz + dyz)/2 − dz² is −0.10, with z along the axis of Vzz. These counts move charge from anions to cations, so they compare only between sites with like neighbours, and to about 0.03 electron. A positive imbalance makes Vzz more positive, but uneven p orbitals, which aren't counted, often outweigh it.", "The isomer shift is against Ir metal, from the density at the nucleus by a straight line that is fitted to the measured shifts of 7 sites. So few sites make the known error itself unsure, and five of them are complex ions, which we calculated in salts of our own choice.", "The remaining notes are on the crystal's structure and ground state.", "Spin–orbit coupling takes the ground state's density of states at the Fermi level from 0.57 to 0.69 per eV per atom."]}, "run_times": {"this_property": ["r²SCAN single point with electric field gradients (28 atoms, 7×7×7 k-mesh): 43 s on 4 vCPUs (Intel Xeon).", "r²SCAN single point with electric field gradients on a coarser k-mesh as a check (28 atoms, 5×5×5 k-mesh): 17 s on 4 vCPUs (Intel Xeon).", "r²SCAN single point (28 atoms, 6×6×6 k-mesh): 27 s on 4 vCPUs (Intel Xeon).", "Together these used 5.8 vCPU-minutes."]}}